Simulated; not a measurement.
{"formula": "C2H10Cl4N2Zn", "space_group": "P2_12_12_1", "property": "electric field gradients and quadrupole couplings", "method": {"name": "r²SCAN+rVV10", "program": "dft", "known_error": "In our tests on 74 crystals, 83 quadrupole couplings of various elements lay typically 10% from the measured ones, and within 25% four times in five, though small ones can be far off."}, "notes": ["The gradients are for atoms at rest. Vzz is the tensor's principal value of largest size. A coupling is the size of eQVzz/h, for the isotope's tabulated quadrupole moment Q (Stone, IAEA, INDC(NDS)-0833, 2021). A site's number counts its element's sites in the structure's order.", "Our tests had no ²H, and no ¹⁴N in a molecule. Where water or a CH₃, NH₃ or NH₄ group turns, a measured coupling is an average, and can be far smaller.", "The remaining notes are on the crystal's structure and ground state.", "In a crystal of molecules, the gap in r²SCAN+rVV10 was typically 35 to 45% narrower than by G₀W₀ in our tests."], "caution": "Some of these results are doubtful; see the notes after them.", "structure": {"cell": {"a": 8.696, "b": 9.698, "c": 10.904}, "sites": [["N", "4a", 0.061, 0.0841, 0.3408], ["N", "4a", 0.0965, 0.1504, 0.8356], ["H", "4a", 0.002, 0.1602, 0.8923], ["H", "4a", 0.0441, 0.5765, 0.2013], ["H", "4a", 0.0436, 0.075, 0.434], ["H", "4a", 0.058, 0.1344, 0.7475], ["H", "4a", 0.1053, 0.1805, 0.3199], ["H", "4a", 0.1018, 0.8774, 0.2997], ["H", "4a", 0.1565, 0.2415, 0.8398], ["H", "4a", 0.123, 0.9393, 0.87], ["H", "4a", 0.194, 0.9975, 0.2008], ["H", "4a", 0.2237, 0.0508, 0.9716], ["Zn", "4a", 0.2429, 0.5524, 0.911], ["C", "4a", 0.165, 0.9743, 0.2959], ["C", "4a", 0.1928, 0.0326, 0.8761], ["Cl", "4a", -0.0016, 0.4652, 0.8946], ["Cl", "4a", 0.105, 0.6369, 0.4186], ["Cl", "4a", 0.2164, 0.345, 0.2262], ["Cl", "4a", 0.2277, 0.2952, 0.5636]], "relaxed_in": "r²SCAN+rVV10", "starting_structure": "a measured one from the Crystallography Open Database"}, "values": {"sites": {"N1": {"Vzz_1e21_V_per_m2": 2.24, "asymmetry": 0.24, "isotope": "14N", "quadrupole_coupling_size_MHz": 1.11, "highest_NQR_line_MHz": 0.898}, "N2": {"Vzz_1e21_V_per_m2": 1.93, "asymmetry": 0.26, "isotope": "14N", "quadrupole_coupling_size_MHz": 0.952, "highest_NQR_line_MHz": 0.776}, "H1": {"Vzz_1e21_V_per_m2": 2.83, "asymmetry": 0.03, "isotope": "2H", "quadrupole_coupling_size_MHz": 0.195, "highest_NQR_line_MHz": 0.148}, "H2": {"Vzz_1e21_V_per_m2": 3.08, "asymmetry": 0.04, "isotope": "2H", "quadrupole_coupling_size_MHz": 0.213, "highest_NQR_line_MHz": 0.162}, "H3": {"Vzz_1e21_V_per_m2": 2.81, "asymmetry": 0.05, "isotope": "2H", "quadrupole_coupling_size_MHz": 0.194, "highest_NQR_line_MHz": 0.148}, "H4": {"Vzz_1e21_V_per_m2": 2.92, "asymmetry": 0.03, "isotope": "2H", "quadrupole_coupling_size_MHz": 0.202, "highest_NQR_line_MHz": 0.153}, "H5": {"Vzz_1e21_V_per_m2": 2.66, "asymmetry": 0.04, "isotope": "2H", "quadrupole_coupling_size_MHz": 0.184, "highest_NQR_line_MHz": 0.14}, "H6": {"Vzz_1e21_V_per_m2": 2.61, "asymmetry": 0.07, "isotope": "2H", "quadrupole_coupling_size_MHz": 0.181, "highest_NQR_line_MHz": 0.139}, "H7": {"Vzz_1e21_V_per_m2": 3.03, "asymmetry": 0.02, "isotope": "2H", "quadrupole_coupling_size_MHz": 0.209, "highest_NQR_line_MHz": 0.158}, "H8": {"Vzz_1e21_V_per_m2": 2.65, "asymmetry": 0.08, "isotope": "2H", "quadrupole_coupling_size_MHz": 0.183, "highest_NQR_line_MHz": 0.141}, "H9": {"Vzz_1e21_V_per_m2": 2.69, "asymmetry": 0.07, "isotope": "2H", "quadrupole_coupling_size_MHz": 0.186, "highest_NQR_line_MHz": 0.143}, "H10": {"Vzz_1e21_V_per_m2": 2.66, "asymmetry": 0.08, "isotope": "2H", "quadrupole_coupling_size_MHz": 0.184, "highest_NQR_line_MHz": 0.141}, "Zn": {"Vzz_1e21_V_per_m2": -1.97, "asymmetry": 0.86, "isotope": "67Zn", "quadrupole_coupling_size_MHz": 5.82, "highest_NQR_line_MHz": 1.57}, "C1": {"Vzz_1e21_V_per_m2": 3.68, "asymmetry": 0.44}, "C2": {"Vzz_1e21_V_per_m2": 3.77, "asymmetry": 0.35}, "Cl1": {"Vzz_1e21_V_per_m2": 8.24, "asymmetry": 0.12, "Vzz_axis": "towards a neighbouring Zn", "isotope": "35Cl", "quadrupole_coupling_size_MHz": 16.3, "highest_NQR_line_MHz": 8.16}, "Cl2": {"Vzz_1e21_V_per_m2": 8.73, "asymmetry": 0.33, "Vzz_axis": "towards a neighbouring Zn", "isotope": "35Cl", "quadrupole_coupling_size_MHz": 17.2, "highest_NQR_line_MHz": 8.78}, "Cl3": {"Vzz_1e21_V_per_m2": 8.47, "asymmetry": 0.19, "Vzz_axis": "towards a neighbouring Zn", "isotope": "35Cl", "quadrupole_coupling_size_MHz": 16.7, "highest_NQR_line_MHz": 8.41}, "Cl4": {"Vzz_1e21_V_per_m2": 11.5, "asymmetry": 0.08, "Vzz_axis": "towards a neighbouring Zn", "isotope": "35Cl", "quadrupole_coupling_size_MHz": 22.6, "highest_NQR_line_MHz": 11.3}}}, "ground_state": {"method": "r²SCAN+rVV10", "program": "dft", "energy_above_hull_meV_per_atom": 54, "magnetic_order": "none"}, "notes_on_the_results": {"notes": ["By Löwdin's projections, Cl2's p orbital along the axis of Vzz holds 1.82 electrons, and the two across it 1.93 each on average; Cl3's p orbital along the axis of Vzz holds 1.83 electrons, and the two across it 1.93 each on average; Cl4's p orbital along the axis of Vzz holds 1.81 electrons, and the two across it 1.97 each on average. These counts move charge from anions to cations, so they compare only between sites with like neighbours, and to about 0.03 electron. In our tests an imbalance of under 0.2 electron followed the gradient poorly.", "Where the asymmetry is near 1, Vzz's sign and axis say little."]}, "run_times": {"this_property": ["r²SCAN+rVV10 single point with electric field gradients (76 atoms, 54 k-points): 26 s on 16 vCPUs (AMD EPYC).", "r²SCAN+rVV10 single point (76 atoms, 54 k-points): 29 s on 16 vCPUs (AMD EPYC).", "Together these used 15 vCPU-minutes."]}}